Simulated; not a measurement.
{"formula": "Y5NiAg4", "space_group": "P4/mmm", "property": "relaxed structure and formation energy", "method": {"name": "r²SCAN", "program": "dft", "known_error": "On alloys and other crystals with few anions or none in our tests, it missed measured formation enthalpies by 0.05 eV per atom and volumes by 1.5% on average. Its competing phases and elements may have used any of our builds. Put on one zero, their energies agreed within 0.13 meV per atom in nine of ten, but about one magnetic run in fifty ended in another state."}, "notes": ["A learned potential took the relaxation's first steps, and DFT finished it. No distortion of lower symmetry was looked for, except any that an order of spins or orbitals brings, so the crystal may be unstable against one.", "The hull is built from a list of measured and predicted phases of these elements, in the same method. Most of those were relaxed by a learned potential and then loosely by DFT, which in a few left the potential's cell as it was.", "In our tests the cohesive energies of 22 transition metals missed by 0.4 eV per atom on average, and a compound carries its elements' errors in proportion.", "The states at the Fermi level are averaged over about 0.1 eV.", "A label such as Y1 counts that element's sites, in the structure's order.", "The formation energy is relative to hcp Y (ferromagnetic in r²SCAN, unlike the real metal; the moments lower that metal by about 40 meV per Y atom), ferromagnetic fcc Ni and fcc Ag.", "Our list of phases has no other structure of this formula, so none was compared."], "structure": {"cell": {"a": 3.543, "c": 18.217}, "sites": [["Y", "1a", 0, 0, 0], ["Y", "2g", 0, 0, 0.2048], ["Y", "2g", 0, 0, 0.4112], ["Ni", "1d", 0.5, 0.5, 0.5], ["Ag", "2h", 0.5, 0.5, 0.1021], ["Ag", "2h", 0.5, 0.5, 0.307]], "relaxed_in": "r²SCAN", "before_relaxation": {"source": "a calculated one from the Alexandria database", "space_group": "P4/mmm", "cell": {"a": 3.576, "c": 18.256}, "sites": [["Y", "1a", 0, 0, 0], ["Y", "2g", 0, 0, 0.2055], ["Y", "2g", 0, 0, 0.4113], ["Ni", "1d", 0.5, 0.5, 0.5], ["Ag", "2h", 0.5, 0.5, 0.1026], ["Ag", "2h", 0.5, 0.5, 0.307]]}}, "values": {"formation_energy_eV_per_atom": -0.312, "energy_above_hull_meV_per_atom": 21, "cohesive_energy_eV_per_atom": 3.99, "band_gap_eV": 0.0, "states_at_fermi_level_per_eV_per_atom": 0.63, "unenhanced_sommerfeld_coefficient_mJ_per_K2_per_mol_of_atoms": 1.48, "density_g_per_cm3": 6.79, "volume_Å3_per_atom": 22.87, "magnetic_order": "none", "dimensions_of_bonding": 3, "is_polar": false, "nearest_neighbours_Å": {"Y–Ni": 2.98, "Y–Ag": 3.12}, "neighbours": {"Y1": "8 Ag at 3.12 Å and 4 Y at 3.54 Å", "Y2": "8 Ag (4 at 3.12 and 4 at 3.13 Å) and 4 Y at 3.54 Å", "Y3": "4 Ni at 2.98 Å, 4 Ag at 3.14 Å and 5 Y (1 at 3.23 and 4 at 3.54 Å)", "Ni": "8 Y at 2.98 Å and 2 Ag at 3.52 Å", "Ag1": "8 Y (4 at 3.12 and 4 at 3.13 Å) and 4 Ag at 3.54 Å", "Ag2": "8 Y (4 at 3.12 and 4 at 3.14 Å), 1 Ni at 3.52 Å and 4 Ag at 3.54 Å"}, "shortest_distances_of_other_pairs_Å": {"Ni–Ni": 3.54}, "lowest_mixture_of_other_formulas": [{"formula": "YAg", "space_group": "Pm-3m", "share_of_atoms": 0.8, "formation_energy_eV_per_atom": -0.323, "structure_is_from": "the Materials Project"}, {"formula": "YNi", "space_group": "Pnma", "share_of_atoms": 0.2, "formation_energy_eV_per_atom": -0.374, "structure_is_from": "the Materials Project"}], "energy_above_that_mixture_meV_per_atom": 21}, "notes_on_the_results": {"notes": ["No lower state came from starting with parallel or opposed spins."]}, "run_times": {"relaxation_and_ground_state": ["The learned potential PET-OMat, first guess at the structure, which DFT may not use (10 atoms): 9 s on 4 vCPUs (AMD EPYC).", "r²SCAN single point, 8 runs (10 atoms): from 10 s (144 k-points, light settings) to 19 s (144 k-points, spin-polarised, light settings) on 4 vCPUs (AMD EPYC), summing to 1.9 min.", "r²SCAN single point, 4 runs (20 atoms, spin-polarised, light settings): from 13 s (72 k-points) to 26 s (98 k-points) on 16 vCPUs (AMD EPYC), summing to 80 s.", "r²SCAN relaxation (10 atoms, 162 k-points, 4 steps): 20 s on 4 vCPUs (AMD EPYC).", "r²SCAN single point with band energies (10 atoms, 256 k-points, bands at 124 k-points): 13 s on 16 vCPUs (AMD EPYC).", "Together these used 35 vCPU-minutes."]}}